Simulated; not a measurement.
{"formula": "SrIrO4", "space_group": "Cmc2_1", "property": "orbital make-up of the electronic states", "method": {"name": "r²SCAN, with Löwdin's projections of the states", "program": "our DFT code", "known_error": "In our tests on 61 crystals, our DFT code and VASP agreed within 0.05 eV on a centre and 1 point on a share nine times in ten, but another choice of orbitals often changes a share by 10 to 60% of itself, and typically moves a centre by 0.1 eV, or by 0.3 for an early metal's d and 0.7 for a metal's p."}, "notes": ["Our DFT code projects the states on free atoms' orbitals, made orthogonal by Löwdin's method, and our own script averages over energy, so counts and shares are approximate.", "A shell's centre is the mean energy of the middle 80% of its filled states, over all its element's atoms, and its marks are the means around their 10% and 90% points. Its count includes its share of the bonds, so a formally empty shell has one too.", "What a shell has below the lowest energy that is counted, as in the 2s bands of N, O and F, is left out, so its count can be short.", "Energies are from the valence-band top, and states are counted down to −12 eV. A shell may have gaps between its marks, so its centre is a mean and needn't be a level. Weight in a distant band can pull a mark far out, and the centre too.", "The shares of the highest filled and the lowest empty state are means over any states that are degenerate with them. Those within 0.3 eV can differ, since a flatter band nearby can outweigh that state.", "The rest of the states lies in shells that aren't named, such as most elements' outer s, or in no orbital, as between the atoms. Most metals' empty p shells aren't projected on, so their neighbours' counts and shares take in part of that weight.", "The empty d shell of Sr is projected on for the shares, and not for the counts.", "The d shell of Sr is wide enough to take in part of the neighbours' states, so its weight in the filled states can be too high.", "These states are calculated without spin–orbit coupling, which would split Ir 5d, and could mix or swap the make-up of the band edges.", "The remaining notes are on the crystal's structure and ground state.", "The ground state's two gaps alone don't show whether spin–orbit coupling has inverted the bands.", "With spin–orbit coupling a gap in r²SCAN is usually too narrow, unless the bands are inverted, so it needn't be nearer the real one than the gap without.", "The magnetic orders were compared without spin–orbit coupling, which is strong on Ir, and can change which is lowest.", "r²SCAN can choose the wrong magnetic order, or give one to a crystal that really has none."], "caution": "The crystal's structure or ground state is in some doubt; see the notes after the results.", "structure": {"cell": {"a": 3.831, "b": 14.413, "c": 5.753}, "sites": [["Sr", "4a", 0, 0.1548, 0], ["Ir", "4a", 0, 0.4132, 0.0528], ["O", "4a", 0, 0.0778, 0.5707], ["O", "4a", 0, 0.3035, 0.2306], ["O", "4a", 0, 0.3472, 0.782], ["O", "4a", 0, 0.4687, 0.3846]], "relaxed_in": "r²SCAN", "starting_structure": "a calculated one from the Alexandria database"}, "values": {"filled_shells": {"Ir 5d": {"electrons_per_atom": 6.1, "centre_eV": -5.19, "lower_mark_eV": -7.4, "upper_mark_eV": -0.6}, "O 2p": {"electrons_per_atom": 4.9, "centre_eV": -3.14, "lower_mark_eV": -6.7, "upper_mark_eV": -0.8}}, "shares_within_0.3_eV_of_the_valence_band_top_percent": {"O 2p": 62, "Ir 5d": 33, "Sr 4d": 2, "the rest": 2}, "shares_within_0.3_eV_of_the_conduction_band_bottom_percent": {"Ir 5d": 48, "O 2p": 46, "Sr 4d": 2, "the rest": 4}, "shares_of_the_highest_filled_state_percent": {"O 2p": 66, "Ir 5d": 31, "Sr 4d": 2, "the rest": 1}, "shares_of_the_lowest_empty_state_percent": {"Ir 5d": 50, "O 2p": 42, "Sr 4d": 3, "the rest": 5}}, "ground_state": {"method": "r²SCAN", "program": "our DFT code", "energy_above_hull_meV_per_atom": 64, "magnetic_order": "antiferromagnetic"}, "notes_on_the_results": {"notes": ["The remaining notes are on the crystal's structure and ground state.", "Another structure of this formula, one built by analogy with a form of SrUO₄, in space group Pbcm, lies 51 meV per atom below the crystal.", "Without a U, the gap in r²SCAN of a compound with moments on an open d shell can be several times too narrow."]}, "run_times": {"this_property": ["Our DFT code, r²SCAN single point with density of states, 2 runs (24 atoms, 80 k-points, 640-point k-mesh for the density of states, spin-polarised): 2.1 to 2.2 min each on 16 vCPUs (AMD EPYC).", "Of these, the runs added for the analysis of the shells (methods run: r²SCAN) used 34 vCPU-minutes.", "Of these, the runs added for the analysis of the band edges (methods run: r²SCAN) used 35 vCPU-minutes.", "A calculation may also rest on runs that weren't added for it."]}}